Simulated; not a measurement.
{"formula": "Co2TaAl", "space_group": "Fm-3m", "property": "surface energy and work function", "of": {"face": "(1 0 0)", "terminations": ["2 Co, with TaAl at 1.48 Å beneath it as cut", "TaAl, with 2 Co at 1.48 Å beneath it as cut"]}, "method": {"name": "r²SCAN on a slab", "program": "dft", "known_error": "In our r²SCAN tests on four faces of Fe and Ni, work functions were 0.25 to 1.0 eV too low, and Fe's mean surface energy matched measurement; other magnets' are untested."}, "notes": ["The slab was started in the crystal's magnetic order, and no other was tried at the face.", "The surface stress is rough: in our test on one face of a metal, it went from 0.8 to 1.9 N/m with the mesh and the thickness.", "The moments are sizes, for each element's outermost atoms, however deep those lie. Each is within a sphere whose radius is about 0.4 of its atom's shortest bond, so a change in that bond at the face changes the value by that alone.", "The cut breaks 22.8 Co–Al (2.56 Å), 22.8 Co–Ta (2.56 Å), 11.4 Co–Co (2.96 Å) and 11.4 Ta–Al (2.96 Å) bonds per nm², for the two new faces together.", "The slab's two sides differ, so its energy and stress are their means, and any pair of numbers is in the order of the terminations.", "The slab is bare and stoichiometric. A learned potential (PET-OMat) chose its cut and starting positions, from which r²SCAN relaxed it, with its middle held. A reconstruction may have been missed, and no other thickness was tried.", "The values leave out spin–orbit coupling.", "The remaining notes are on the crystal's structure and ground state.", "r²SCAN can give a metal moments that are too large, or that the real one lacks, and can choose the wrong order."], "values": {"mean_surface_energy_J_per_m2": 3.23, "work_function_eV": [4.2, 4.26], "mean_tensile_surface_stress_averaged_over_directions_N_per_m": 3.6, "outer_atoms_move_out_from_slab_middle_A": [{"Co": -0.12}, {"Ta": -0.04, "Al": 0.05}], "moment_within_spheres_of_topmost_atoms_μB": [{"Co": 1.11}, {"Co": 1.33}], "their_moment_within_spheres_in_the_crystal_μB": [{"Co": 1.18}, {"Co": 1.18}]}, "structure": {"cell": {"a": 5.921}, "sites": [["Co", "8c", 0.25, 0.25, 0.25], ["Ta", "4a", 0, 0, 0], ["Al", "4b", 0.5, 0.5, 0.5]], "relaxed_in": "r²SCAN", "starting_structure": "a calculated one from the Materials Project", "slab": {"atoms": 16, "thickness_A": 11.8, "surface_cell": {"a": 4.19, "b": 4.19, "gamma": 90.0}}}, "ground_state": {"method": "r²SCAN", "program": "dft", "energy_above_hull_meV_per_atom": 0, "magnetic_order": "ferromagnetic"}, "notes_on_the_results": {"notes": ["Another cut of this face gives 3.27 J/m²."]}, "run_times": {"this_property": ["The learned potential PET-OMat, first guess at the structure, which DFT may not use (4 atoms): 9 s on 4 vCPUs (Intel Xeon).", "The learned potential PET-OMat, screening and relaxations of candidate slabs, 3 runs (at most 96 atoms): from 21 s (1 face) to 75 s (7 faces) on 16 vCPUs (AMD EPYC), summing to 2.0 min.", "r²SCAN relaxation in a fixed cell (20 atoms, 63 k-points, spin-polarised, cell with vacuum, 5 steps): 69 s on 4 vCPUs (Intel Xeon 6975P-C).", "r²SCAN relaxation in a fixed cell, 4 runs (spin-polarised, cell with vacuum): from 24 s (12 atoms, 81 k-points, 6 steps) to 80 s (32 atoms, 49 k-points, 5 steps) on 16 vCPUs (AMD EPYC), summing to 3.1 min.", "r²SCAN single point, 5 runs (spin-polarised): from 43 s (4 atoms, 3,211 k-points) to 3.7 min (8 atoms, 1,976 k-points) on 4 vCPUs, summing to 8.7 min.", "r²SCAN single point, 5 runs (spin-polarised): from 24 s (8 atoms, 2,200 k-points) to 2.5 min (32 atoms, 100 k-points, cell with vacuum) on 16 vCPUs (AMD EPYC), summing to 4.8 min.", "Together these used 3.3 vCPU-hours.", "These runs were for 5 cuts of its faces together."]}}